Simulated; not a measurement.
{"formula": "Bi2Se3", "space_group": "R-3m", "property": "a dopant's or impurity's charge states, levels and formation energy", "of": {"defect": "La on Bi's site"}, "series": ["Guests on Bi's site in Bi2Se3 (R-3m)", "La on Bi's site in different crystals"], "results": {"r²SCAN+rVV10": {"method": {"name": "r²SCAN+rVV10 supercell at one k-point, searched from several starting structures in PBEsol, corrected for its size, and set against HSE06's band edges, with the energies of the states that are stable or nearly so from a larger supercell of 95 atoms at four k-points", "program": "VASP 6.6.1 for the supercells and the alignment of the band edges, and our DFT code for the host's permittivities, gap in HSE06 and competing phases, with our own scripts for the search, the relaxations and the size correction", "known_error": "As it's run here, against 16 measured levels of s and p elements on a site (12 in Si or Ge), this method was 0.09 eV off on average, or 7% of the gap (34% at worst), where guessing mid-gap is 31% off. That passed our mark. It gave no value for 2 more. For impurities of all sorts it missed our pass mark in Ge, since it lacked over a fifth of the levels and it often mistook the change from one guest to another: 29 levels were 24% of the gap off on average, and mostly too high. The tests of the method as it's run here weren't blind: the calculation, and our rules for which values count, were refined after results on those cases had been seen, though nothing was fitted to them. Formation energies were checked only for 8 interstitial 3d metals in Si, and were 0.43 eV (16%) from measured ones on average, and mostly too low.", "formation_energies": "They are VASP's, all lowered by 0.01 eV, which is our DFT code's difference from it on single points at a charge of 0, each with its own elements. That is because VASP's PAW files here are lighter."}, "values": {"host_band_gap_in_HSE06_eV": 0.81, "stable_charges": [0], "transition_levels": [], "formation_energy_with_fermi_level_at_valence_band_top_eV": {"0": 0.52}, "formation_energy_with_fermi_level_in_mid_gap_eV": 0.52, "growth_for_these_energies": {"favours_the_defect": "most", "chemical_potentials_from_elements_at_0_K_eV": {"La": -4.78, "Bi": 0.0}, "in_equilibrium_with": ["solid La₂Se₃ (structure by analogy)"]}}, "bader_charges": {"method": "Bader's partition of r²SCAN+rVV10's density in our DFT code, on VASP's structures and spins, in units of e. They are usually much smaller than formal charges.", "by_the_cell's_charge": {"0": {"guest": 1.82, "atom_that_it_replaces": 1.11, "nearest_neighbours": [{"element": "Se", "count": 6, "mean_charge": -0.89, "in_the_perfect_crystal": -0.78}]}}}, "second_code": {"method": "Our DFT code repeated the stable states in r²SCAN+rVV10 as single points on VASP's structures and spins, with its own PAW files and its own energies of the elements. It then searched each for a lower electronic state, with the spin free and the atoms held. The structures, the band edges, any change in a larger supercell and any hydrogen-like estimate are taken from the first calculation, so those aren't checked.", "formation_energy_from_the_elements_in_mid_gap": {"VASP_eV": -4.25, "dft_eV": -4.26, "difference_as_percent": -0.1}, "search_by_charge": {"0": "It found no state more than 0.05 eV lower."}}}, "HSE06": {"method": {"name": "HSE06 supercell at one k-point, with the atoms relaxed from where r²SCAN+rVV10 left them after a search in PBEsol, and corrected for its size, with r²SCAN+rVV10's changes of energy in a larger supercell of 95 atoms at four k-points", "program": "Our DFT code, after the semilocal runs in VASP 6.6.1, with our own scripts for the search, the relaxations and the size correction", "known_error": "As it's run here, against 18 measured levels of s and p elements on a site (13 in Si or Ge), this method was 0.08 eV off on average, or 9% of the gap (36% at worst), and mostly too high, where guessing mid-gap is 32% off. That passed our mark. For impurities of all sorts it missed our pass mark in Ge, since it lacked over a fifth of the levels and it often mistook the change from one guest to another: 30 levels were 24% of the gap off on average, and mostly too high. The tests of the method as it's run here weren't blind: the calculation, and our rules for which values count, were refined after results on those cases had been seen, though nothing was fitted to them."}, "values": {"host_band_gap_eV": 0.84, "stable_charges": [0], "transition_levels": []}}, "DD-RSH-CAM": {"method": {"name": "DD-RSH-CAM supercell at one k-point, with the atoms relaxed from where r²SCAN+rVV10 left them after a search in PBEsol, and corrected for its size, with r²SCAN+rVV10's changes of energy in a larger supercell of 95 atoms at four k-points", "program": "Our DFT code, after the semilocal runs in VASP 6.6.1, with our own scripts for the search, the relaxations and the size correction", "known_error": "As it's run here, against 16 measured levels of s and p elements on a site (13 in Si or Ge), this method was 0.10 eV off on average, or 10% of the gap (42% at worst), and mostly too high, where guessing mid-gap is 31% off. That passed our mark. It gave no value for 2 more. For impurities of all sorts it missed our pass mark in Ge, since it lacked over a fifth of the levels and it often mistook the change from one guest to another: 30 levels were 23% of the gap off on average, and mostly too high. The tests of the method as it's run here weren't blind: the calculation, and our rules for which values count, were refined after results on those cases had been seen, though nothing was fitted to them."}, "values": {"host_band_gap_eV": 0.75, "stable_charges": [0], "transition_levels": []}}}, "agreement": "The functionals r²SCAN+rVV10, HSE06 and DD-RSH-CAM agree that this defect stays neutral, with no donor or acceptor level. These results aren't independent: the hybrids start from r²SCAN+rVV10's structures and spins, or from each other's, and try no other charge, and r²SCAN+rVV10 takes HSE06's band edges.", "formation_energy_from_the_elements_in_mid_gap": {"about": "The guest comes from its element at 0 K, and any atom that it replaces returns to its own, so no compound limits their chemical potentials. The Fermi level is in the middle of HSE06's gap, and each method has its own lowest charge there. The elements have r²SCAN's structures and magnetic orders in each method, but for weak moments and moves worth under 0.05 eV, and any change that r²SCAN found in a larger supercell is added in each. Unless it's noted otherwise, the r²SCAN and rev-vdW-DF2 values are VASP's, shifted by our DFT code's difference from it on single points in r²SCAN. The HSE06 value comes from the same code and supercells as its levels, with no dispersion forces. The rev-vdW-DF2 value comes from single points in VASP on r²SCAN's structures and spins, at each charge within 0.5 eV of the lowest in r²SCAN. HSE06's and rev-vdW-DF2's formation energies haven't been checked against measurements. HSE06's value rests on elemental La, and a hybrid is poorly suited to a metal with partly filled d bands.", "r²SCAN+rVV10": {"program": "VASP, shifted towards our DFT code", "charge": 0, "energy_eV": -4.26}, "HSE06": {"program": "our DFT code", "charge": 0, "energy_eV": -4.34, "by_charge_with_fermi_level_at_valence_band_top_eV": {"0": -4.34}}, "rev-vdW-DF2": {"program": "VASP, shifted towards our DFT code", "charge": 0, "energy_eV": -3.73}, "agreement": {"on_the_sign": "they agree", "spread_eV": 0.61, "spread_as_percent_of_the_mean_size": 15}}, "explaining_quantities": {"about": "These are for the first supercell, and the charges that came out stable, except those whose energy is only an estimate. Each functional relaxes from the last one's structure, and stops once it's predicted to gain under 8 meV more (16 in r²SCAN, after its first step), so distances may be a few hundredths of an Å off its own minimum, or still the last one's. One k-point can split bonds that should be equal, by as much as 6% for a soft centre in a narrow gap, and so a splitting of that size doesn't show a real distortion. A guest's move off its site may be false too. Orbitals are Kohn–Sham ones at the supercell's one k-point, which misses the band edges, and count from that functional's own valence-band top with no correction for the cell's charge, so they aren't transition levels. The nearest atoms needn't all be bonded.", "host_band_edges_on_r²SCAN+rVV10's_structure_with_the_mean_potentials_aligned": {"r²SCAN+rVV10": {"valence_band_top_eV": 0.0, "conduction_band_bottom_eV": 0.59}, "HSE06": {"valence_band_top_eV": -0.17, "conduction_band_bottom_eV": 0.64}}, "host_static_permittivity_in_r²SCAN_principal_values": [14.5, 81.7, 81.7], "r²SCAN+rVV10": {"moments_and_shares": "within VASP's atomic spheres", "nearest_atoms_of_the_replaced_atom_Å": {"Se": [2.84, 2.85, 2.86, 3.07, 3.07, 3.07]}, "by_charge": {"0": {"nearest_atoms_Å": {"Se": [2.98, 2.98, 2.98, 3.03, 3.03, 3.04]}, "guest_off_its_site_Å": 0.0, "largest_move_of_a_host_atom_Å": 0.14, "the_cell's_moment_μB": 0, "highest_filled_orbital": {"eV": -0.31, "percent_on_the_guest": 1}, "lowest_empty_orbital": {"eV": 1.18, "percent_on_the_guest": 1}}}}, "HSE06": {"moments_and_shares": "Hirshfeld's and Voronoi's, in our DFT code", "nearest_atoms_of_the_replaced_atom_Å": {"Se": [2.84, 2.84, 2.85, 3.06, 3.06, 3.07]}, "by_charge": {"0": {"nearest_atoms_Å": {"Se": [2.96, 2.96, 2.97, 3.01, 3.02, 3.02]}, "guest_off_its_site_Å": 0.01, "largest_move_of_a_host_atom_Å": 0.14, "the_cell's_moment_μB": 0, "highest_filled_orbital": {"eV": -0.32, "percent_on_the_guest": 1}, "lowest_empty_orbital": {"eV": 1.44, "percent_on_the_guest": 1}}}}, "DD-RSH-CAM": {"moments_and_shares": "Hirshfeld's and Voronoi's, in our DFT code", "nearest_atoms_of_the_replaced_atom_Å": {"Se": [2.84, 2.84, 2.85, 3.07, 3.07, 3.07]}, "by_charge": {"0": {"nearest_atoms_Å": {"Se": [2.96, 2.96, 2.97, 3.02, 3.02, 3.02]}, "guest_off_its_site_Å": 0.0, "largest_move_of_a_host_atom_Å": 0.13, "the_cell's_moment_μB": 0, "highest_filled_orbital": {"eV": -0.35, "percent_on_the_guest": 1}, "lowest_empty_orbital": {"eV": 1.34, "percent_on_the_guest": 1}}}}}, "structure": {"host": {"relaxed_in": "r²SCAN+rVV10", "relaxed_by": "our DFT code", "cell": {"a": 4.145, "c": 29.28}, "sites": [["Bi", "6c", 0, 0, 0.3994], ["Se", "3a", 0, 0, 0], ["Se", "6c", 0, 0, 0.2143]], "starting_structure": "a measured one from the Crystallography Open Database"}, "defect_in_r²SCAN+rVV10": {"supercell_vectors_Å": [[-10.362, 3.589, 0.0], [-4.145, -4.786, -9.76], [-6.217, -5.982, 9.76]], "the_16_nearest_atoms_from_the_guest_by_charge_Å": {"0": [["Se", 2.19, -1.26, 1.58], ["Se", 0.01, 2.54, 1.57], ["Se", -2.18, -1.27, 1.59], ["Se", 2.05, 1.19, -1.89], ["Se", -2.07, 1.18, -1.88], ["Se", -0.02, -2.38, -1.89], ["Bi", -4.16, -0.03, 0.03], ["Bi", 2.08, -3.61, 0.03], ["Bi", -2.07, 3.62, 0.01], ["Bi", 2.08, 3.61, 0.01], ["Bi", 4.17, -0.03, 0.03], ["Bi", -2.1, -3.61, 0.02], ["Bi", 2.07, -1.21, -3.86], ["Bi", -0.01, 2.4, -3.87], ["Bi", -2.09, -1.2, -3.87], ["Se", 2.06, 1.19, 4.34]]}}}, "notes": {"on all the methods": ["Charges from +2 to −2 were calculated, in a supercell of 50 atoms whose images lie 11.0 Å apart. There, at one mean-value k-point, away from Γ, VASP relaxed 30 defect structures with PBEsol, and then, with r²SCAN+rVV10, the best at each charge that the defect held. A relaxation stops, often at its first step in the second functional, once it is predicted to gain under 4 meV more in the first or 8 meV in the second (16 after its first step), and that gain is counted. One that runs out of steps may have up to 50 meV left. The size correction (after Kumagai and Oba) uses a static permittivity of 15 to 82 by axis. Of the structures in PBEsol, 4 began from random distortions, at a charge of 0. Where PBEsol left other forms near the best there, the lowest few were relaxed in r²SCAN+rVV10 too. That stage found no clearly lower state that is counted.", "An electron that might trap itself beside it wasn't sought.", "Only the nearest neighbours are listed, so longer bonds may be left out.", "Every value leaves out spin–orbit coupling, which in r²SCAN+rVV10 narrows the host's gap by 0.55 eV (91%).", "The host was relaxed with its symmetry kept. On a coarser k-mesh that both codes took, VASP's gap with the supercell's PAW files differs from our DFT code's in HSE06 by +0.001 eV (+0.1%), and in DD-RSH-CAM by +0.022 eV (+3.0%).", "DD-RSH-CAM's share of exact exchange comes from the electronic permittivity in r²SCAN, and wasn't made self-consistent. Fitted to the screening in the random-phase approximation on r²SCAN's bands, its inverse range is 1.19 Å⁻¹.", "Spin–orbit coupling closes the host's gap in r²SCAN, or nearly does, and may invert its bands, so that gap's change may understate how far the edges move.", "The search can still miss a lower structure. In 91 settled defects of a random sample, twelve further random starting structures at each charge that they held lowered the least energy at some Fermi level by over 0.1 eV in 11, in r²SCAN's first supercell. The median of those falls was 0.4 eV (17% of the gap), and the largest 1.9 eV. Counting unstable charges too, 27 of 424 states fell by over 0.1 eV. This record's values include no such further random structures.", "To scale any error here, 0.1 eV is 12% of this crystal's gap in HSE06. The tests and other runs of ours that the methods' notes cite mostly used earlier builds of the programs."], "on r²SCAN+rVV10": ["Aligned by the mean electrostatic potential, HSE06's valence-band top lies 0.17 eV below r²SCAN+rVV10's, and its conduction-band bottom 0.05 eV above r²SCAN+rVV10's, whose gap is 0.59 eV with the supercell's settings. Unless it is said below, a deep level stays put while those edges move, so its depth changes by that edge's shift.", "With r²SCAN+rVV10, VASP also relaxed the states that are stable or nearly so in a larger supercell, of 95 atoms whose images lie 14.3 Å apart, and corrected them likewise. That changed their energies by +0.08 eV at 0. In that cell they and the perfect crystal were last relaxed with four k-points in place of one, which by itself changed their energies by up to 0.13 eV. The results include those changes, while the structures are the first cell's. Any other charge takes the change of the nearest one that was repeated. Counting from the valence-band top, the first cell alone gave no level in the gap.", "The defect is neutral at every Fermi level, with no level in the gap.", "At a charge of 0, it has 6 Se at 2.98 to 3.04 Å, where Bi had 6 Se at 2.85 to 3.08 Å.", "Where La has a partly filled d or f shell, its levels are less sure, since r²SCAN misplaces such a shell.", "With the Fermi level at the valence-band top, the formation energy is 1.59 eV at a charge of +2. By these runs that charge is never stable, and in a larger cell the defect may not keep it.", "The chemical potentials rest on energies at 0 K in r²SCAN+rVV10, by our DFT code, of the elements, the host and any competing phases, each relaxed within its symmetry and searched for lower magnetic states in small cells. Those phases were picked from lists of known and predicted crystals by earlier calculations and learned potentials' estimates, so one may have been missed. Unmeasured cells that seem to be only the host with a little of the guest weren't counted.", "The formation energy depends only on the difference between the two chemical potentials, and other pairs may give the same.", "The potentials depend on a compound of which our lists have no measured structure. If it isn't really so stable, the defect would usually cost less."], "on HSE06": ["Our DFT code then relaxed the perfect cell and two of the defect's structures in HSE06, on the same lattice but without dispersion forces. The perfect cell's atoms moved by up to 0.03 Å, which gained 0.04 eV, and the defect's structures were given the same moves beforehand. The valence-band top and the gap of 0.84 eV are HSE06's by our DFT code for the crystal's own cell, whose atoms were relaxed likewise, but on a k-mesh and with its symmetry kept. That widened the gap by 0.03 eV.", "At each structure's end our DFT code searched for a lower electronic state, with the net spin free. The atoms were held in that search, so it can miss a state that is lower only once they have moved. For the states that count it found none more than 0.03 eV lower.", "With r²SCAN+rVV10, VASP also relaxed the states that are stable or nearly so in a larger supercell, of 95 atoms whose images lie 14.3 Å apart, and corrected them likewise. That changed their energies by +0.08 eV at 0. In that cell they and the perfect crystal were last relaxed with four k-points in place of one, which by itself changed their energies by up to 0.13 eV. HSE06 wasn't run in that cell, and its energies at those charges are given the same changes. Any other charge takes the change of the nearest one that was repeated.", "The defect is neutral at every Fermi level, with no level found in the gap. No positive state was found to be stable in the gap (though the crossing (+2/0) lies only 0.34 eV inside the valence band). No negative state was found to be stable in the gap.", "Counting from the valence-band top, the study from r²SCAN+rVV10's energies, in HSE06's gap of 0.81 eV on r²SCAN's structure, has no level in the gap.", "At a charge of 0, it has 6 Se at 2.96 to 3.02 Å, where Bi had 6 Se at 2.84 to 3.07 Å.", "At a charge of +2 it can rearrange, but the best such structure that was found misses being stable by 0.69 eV where it comes nearest: it has 6 Se at 2.89 to 3.04 Å, where Bi had 6 Se at 2.84 to 3.07 Å, and lies 0.4 Å off the site, and 2 Se atoms have moved 0.9 to 1.0 Å off their sites, and two Se have formed a bond of 2.38 Å.", "The defect's own relaxation in HSE06 gained 0.02 eV at +2 and 0.01 eV at 0.", "Where La has a partly filled d or f shell, its levels are less sure, since its starting structures and spins come from semilocal functionals, and a hybrid too can misplace such a shell."], "on DD-RSH-CAM": ["Our DFT code then relaxed the perfect cell and two of the defect's structures in DD-RSH-CAM, on the same lattice but without dispersion forces. The perfect cell's atoms moved by up to 0.01 Å, which gained 0.01 eV, and the defect's structures were given the same moves beforehand. The valence-band top and the gap of 0.75 eV are DD-RSH-CAM's by our DFT code for the crystal's own cell, whose atoms were relaxed likewise, but on a k-mesh and with its symmetry kept. That widened the gap by 0.02 eV. DD-RSH-CAM's share of exact exchange falls from 100% at short range to 6% at long range, which is the inverse of the crystal's electronic permittivity, and is half way between at 0.4 Å.", "At each structure's end our DFT code searched for a lower electronic state, with the net spin free. The atoms were held in that search, so it can miss a state that is lower only once they have moved. For the states that count it found none more than 0.03 eV lower.", "With r²SCAN+rVV10, VASP also relaxed the states that are stable or nearly so in a larger supercell, of 95 atoms whose images lie 14.3 Å apart, and corrected them likewise. That changed their energies by +0.08 eV at 0. In that cell they and the perfect crystal were last relaxed with four k-points in place of one, which by itself changed their energies by up to 0.13 eV. DD-RSH-CAM wasn't run in that cell, and its energies at those charges are given the same changes. Any other charge takes the change of the nearest one that was repeated.", "The defect is neutral at every Fermi level, with no level found in the gap. No positive state was found to be stable in the gap (though the crossing (+2/0) lies only 0.45 eV inside the valence band). No negative state was found to be stable in the gap.", "Counting from the valence-band top, the study from r²SCAN+rVV10's energies, in HSE06's gap of 0.8 eV, has no level in the gap.", "At a charge of 0, it has 6 Se at 2.96 to 3.02 Å, where Bi had 6 Se at 2.85 to 3.08 Å.", "The defect's own relaxation in DD-RSH-CAM gained 0.02 eV at +2 and 0.01 eV at 0.", "Where La has a partly filled d or f shell, its levels are less sure, since its starting structures and spins come from semilocal functionals, and a hybrid too can misplace such a shell."]}, "run_times": ["HSE06 single point, with a search for lower states, in our DFT code (50 atoms): 181 s on 8 vCPUs (AMD EPYC).", "HSE06 relaxation, with a search for lower states, in our DFT code, 3 runs (50 atoms): 191 to 835 s each on 8 vCPUs (AMD EPYC, Intel Xeon).", "HSE06 band edges of the host in our DFT code (5 atoms): 5 s on 16 vCPUs (AMD EPYC).", "HSE06 relaxation of the host's own cell in our DFT code (5 atoms): 45 s on 8 vCPUs (Intel Xeon).", "HSE06 band edges of the host in our DFT code (5 atoms): 14 s on 8 vCPUs (AMD EPYC).", "DD-RSH-CAM single point, with a search for lower states, in our DFT code (50 atoms): 342 s on 8 vCPUs (AMD EPYC).", "DD-RSH-CAM relaxation, with a search for lower states, in our DFT code, 3 runs (50 atoms): 187 to 902 s each on 8 vCPUs (AMD EPYC, Intel Xeon).", "DD-RSH-CAM band edges of the host in our DFT code, 2 runs (5 atoms): 8 to 17 s each on 16 vCPUs (AMD EPYC, Intel Xeon).", "DD-RSH-CAM relaxation of the host's own cell in our DFT code (5 atoms): 32 s on 8 vCPUs (AMD EPYC).", "HSE06 single point of a reference in our DFT code, 2 runs (2 to 4 atoms): 16 to 62 s each on 8 vCPUs (AMD EPYC).", "r²SCAN+rVV10 single point, with a search for lower states, in our DFT code, 2 runs (50 atoms): 118 to 154 s each on 8 vCPUs (Intel Xeon).", "r²SCAN+rVV10 single point of a reference in our DFT code, 2 runs (2 to 4 atoms): 6 to 14 s each on 8 vCPUs (AMD EPYC, Intel Xeon)."]}